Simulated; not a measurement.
{"formula": "La2Si2O7", "space_group": "P-1", "property": "point defect", "of": {"defect": "interstitial O"}, "method": {"name": "r²SCAN supercell at one k-point, searched from several starting structures in PBEsol, relaxed in VASP, given its energies by single points in our DFT code, corrected for its size, and set against HSE06's band edges, with VASP's changes of energy in a larger supercell of 176 atoms", "program": "VASP 6.6.1 for the supercells' structures, with our DFT code for their energies, our DFT code for the band edges and the permittivity, and pydefect 0.10.1 for the correction", "known_error": "This sort of defect wasn't checked systematically, but donors' levels deeper than 0.1 eV were 0.4 eV from measured ones on average, and anion vacancies' 0.6 eV; formation energies were 0.5 eV off for Schottky and Frenkel pairs, nearly all in halides, and a like calculation of neutral oxygen vacancies was 0.8 eV off; those tests had no larger supercell. All those tests but the oxygen vacancies' had VASP's energies for the supercells, and not our DFT code's. The cells weren't relaxed again in our DFT code, which would usually change the energies only slightly."}, "notes": ["Charges from +2 to −2 were calculated, in a supercell of 88 atoms whose images lie 9.6 Å apart. There, at one mean-value k-point, away from Γ, VASP relaxed 103 defect structures with PBEsol, and then, with r²SCAN, the best at each charge that the defect held. A relaxation stops, often at its first step in the second functional, once it is predicted to gain under 4 meV more in the first or 8 meV in the second, and that gain is counted. One that runs out of steps may have up to 50 meV left. The size correction (after Kumagai and Oba) uses a static permittivity of 12.8 to 15.3 by axis.", "The remaining notes are on the crystal's structure and ground state.", "The gap in r²SCAN is typically 20 to 30% too narrow, by our tests."], "caution": "Some of these results are doubtful; see the notes after them.", "values": {"host_band_gap_eV": 6.84, "stable_charges": [2, 1, 0, -2], "transition_levels": [{"charges": "+2/+1", "above_valence_band_eV": 0.49, "below_conduction_band_eV": 6.34}, {"charges": "+1/0", "above_valence_band_eV": 1.28, "below_conduction_band_eV": 5.56}, {"charges": "0/-2", "above_valence_band_eV": 2.52, "below_conduction_band_eV": 4.32}], "formation_energy_with_fermi_level_at_valence_band_top_eV": {"+2": 0.39, "+1": 0.88, "0": 2.17, "-1": 5.06, "-2": 7.21}, "formation_energy_with_fermi_level_in_mid_gap_eV": 0.37, "growth_for_these_energies": {"favours_the_defect": "most", "chemical_potentials_from_elements_at_0_K_eV": {"O": -1.1}, "in_equilibrium_with": ["O₂ gas at 1000 K and 1 bar"]}, "opposite_growth": {"chemical_potentials_from_elements_at_0_K_eV": {"O": -4.78}, "in_equilibrium_with": ["elemental Si", "solid La₂SiO₅ from the Materials Project"], "adds_to_formation_energy_eV": 3.68}, "unpaired_electrons": {"+2": 0, "+1": 1, "0": 0, "-2": 0}}, "structure": {"cell": {"a": 6.82, "b": 6.875, "c": 12.517, "alpha": 82.84, "beta": 88.3, "gamma": 88.88}, "sites": [["La", "2i", 0.0809, 0.3337, 0.1558], ["La", "2i", 0.2377, 0.7152, 0.3517], ["La", "2i", 0.3226, 0.2631, 0.8615], ["La", "2i", 0.3692, 0.8671, 0.6394], ["Si", "2i", 0.1625, 0.8141, 0.0885], ["Si", "2i", 0.1634, 0.1942, 0.4118], ["Si", "2i", 0.2268, 0.3956, 0.6068], ["Si", "2i", 0.4302, 0.7844, 0.8962], ["O", "2i", 0.0037, 0.3266, 0.9517], ["O", "2i", 0.0182, 0.8663, 0.6546], ["O", "2i", 0.0608, 0.9817, 0.1499], ["O", "2i", 0.0766, 0.4155, 0.7086], ["O", "2i", 0.0926, 0.2832, 0.5242], ["O", "2i", 0.2937, 0.6384, 0.8385], ["O", "2i", 0.2974, 0.3521, 0.3363], ["O", "2i", 0.2995, 0.9035, 0.9827], ["O", "2i", 0.3035, 0.5971, 0.5423], ["O", "2i", 0.3085, 0.67, 0.1655], ["O", "2i", 0.3072, 0.0053, 0.447], ["O", "2i", 0.3804, 0.3151, 0.045], ["O", "2i", 0.4026, 0.2505, 0.6531], ["O", "2i", 0.4886, 0.9621, 0.8039]], "relaxed_in": "r²SCAN", "starting_structure": "a measured one from the Crystallography Open Database"}, "ground_state": {"method": "r²SCAN", "program": "our DFT code", "energy_above_hull_meV_per_atom": 0, "magnetic_order": "none"}, "notes_on_the_results": {"notes": ["Aligned by the mean electrostatic potential, HSE06's valence-band top lies 0.76 eV below r²SCAN's, and its conduction-band bottom 0.64 eV above r²SCAN's, whose gap is 5.44 eV with the supercell's settings. Unless it is said below, a deep level stays put while those edges move, so its depth changes by that edge's shift.", "The formation energies and levels are from single points in our DFT code with r²SCAN, at the same k-point, on the structures that VASP relaxed: the perfect cell's and the defect's at charges of +2, +1, 0, −1 and −2. The elements' energies are our DFT code's too, as the chemical potentials are. The structures, the spins, the orbitals that decide which states count, the changes in the larger supercell and the relaxation that follows a capture are VASP's. So are r²SCAN's own gap and band edges above, and the energy by which the perfect crystal traps a carrier, which therefore compares only roughly with the energies here.", "With r²SCAN, VASP also relaxed the states that are stable or nearly so in a larger supercell, of 176 atoms whose images lie 13.8 Å apart, and corrected them likewise. That changed their energies by −0.15 eV at +2, −0.02 eV at +1, 0.00 eV at 0, −0.03 eV at −1 and −0.02 eV at −2. The results include those changes, while the structures, the relaxation that follows a capture and any other state's energy are the first cell's. Counting from the valence-band top, the first cell alone gave (+2/+1) at 0.36 eV; (+1/0) at 1.26 eV; (0/−2) at 2.53 eV. A still larger cell might move (+2/+1) by up to as much again, either way.", "The level (0/−2) takes more than one electron at once (negative U), and there the charge −1 lies 0.37 eV higher.", "At a charge of −2, it has 1 Si at 1.76 Å and 3 La at 2.37 to 2.48 Å, and one O atom has moved 1.0 Å away from it. At a charge of 0, it has 1 O at 1.48 Å. At a charge of +1, with one unpaired electron and 59% of the atoms' spin on one O, it has 1 O at 1.35 Å. At a charge of +2, it has 2 O at 1.47 Å.", "From its element at 0 K, whatever else that would form, it costs 1.10 eV less.", "At a charge of 0 the defect can capture an electron from the conduction-band bottom, which frees 3.95 eV. Its luminescence isn't settled, since the run at a charge of −1 with the atoms held didn't finish. This capture is at the level (0/−1), 2.89 eV above the valence-band top and 3.95 eV below the conduction-band bottom. That isn't among the levels above, since the state at a charge of −1 misses being stable by 0.37 eV where it comes nearest. In that state, with one unpaired electron and 89% of the atoms' spin on two O, it has 1 Si at 1.80 Å, 1 O at 2.06 Å and 2 La at 2.40 Å, and one O atom has moved 0.7 Å away from it.", "Much of the conduction-band bottom lies on La, whose 4f levels r²SCAN misplaces, so the defect's levels are less sure than usual.", "O₂ is taken as no richer than at 1000 K and 1 bar, and all else is at 0 K. With the Fermi level less than 3.23 eV below the conduction-band bottom its energy is below zero, so it would form until it had pushed the Fermi level back.", "The level (+2/+1) lies inside r²SCAN's own valence band, and would leave the gap if it moved with that edge to HSE06's. By this method, the last hole at a charge of +2 is bound hardly more deeply, if at all, than one that traps itself in the perfect crystal, which gains 1.06 eV with its self-interaction avoided. So it may belong or pass to the host, and that charge may not be stable. Each charge's spin was chosen at a k-point that splits degenerate levels, and in PBEsol unless another came close there, so a higher one may be the true one. Only its likeliest places were calculated, so a lower one may have been missed. Only the nearest neighbours are listed, so longer bonds may be left out. HSE06 often makes so wide a gap too narrow, by a few tenths of an eV or, in the widest, by over 2 eV, so levels may lie further from one edge or both than is given, and one just inside the true gap may be missed. The edges' error also passes into the formation energies of charged states, and of those with a shallow or localised carrier."]}, "run_times": {"this_property": ["Our DFT code, r²SCAN single point, 7 runs: from 25 s (44 atoms, 16 k-points) to 2.5 min (89 atoms, 1 k-point, spin-polarised, charged cell) on 4 vCPUs (Intel Xeon), summing to 7.8 min.", "Our DFT code, HSE06 single point with band energies (44 atoms, 12 k-points, bands at 8 k-points): 15 min on 16 vCPUs (AMD EPYC).", "Our DFT code, r²SCAN single point with band energies (44 atoms, 36 k-points, bands at 4 k-points): 16 s on 16 vCPUs (AMD EPYC).", "Our DFT code, r²SCAN DFPT Γ-point phonons, permittivity and Born charges with their ground state (44 atoms, 16 k-points, further k-points of its own for the field's response): 1.8 min on 16 vCPUs (AMD EPYC).", "pydefect, finite-size charge corrections, 79 runs: 2 to 4 s each on 4 vCPUs, summing to 3.0 min.", "Its runs, timed or not, include those on the perfect crystal, and any on an element, but not those behind its hull of competing phases."]}}